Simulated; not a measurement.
{"formula": "SrGa2Si2O8", "space_group": "P2_1/c", "property": "point defect", "of": {"defect": "La on Sr's site"}, "method": {"name": "r²SCAN supercell at one k-point, searched from several starting structures in PBEsol, corrected for its size, and set against HSE06's band edges", "program": "VASP 6.6.1, with our DFT code for the band edges and the permittivity, and pydefect 0.10.1 for the correction"}, "notes": ["Charges from +1 to −1 were calculated, in a supercell of 104 atoms whose images lie 12.2 Å apart. There, at one mean-value k-point, away from Γ, VASP relaxed eleven defect structures with PBEsol, and then, with r²SCAN, the best at each charge that the defect held. A relaxation stops, often at its first step in the second functional, once it is predicted to gain under 4 meV more in the first or 8 meV in the second, and that gain is counted. One that runs out of steps may have up to 50 meV left. The size correction (after Kumagai and Oba) uses a static permittivity of 6.5 to 7.1 by axis.", "The remaining notes are on the crystal's structure and ground state.", "The gap in r²SCAN is typically 20 to 30% too narrow, by our tests."], "caution": "Some of these results are doubtful; see the notes after them.", "structure": {"cell": {"a": 8.406, "b": 9.512, "c": 9.01, "beta": 90.72}, "sites": [["Sr", "4e", 0.2484, 0.0865, 0.1113], ["Ga", "4e", 0.0731, 0.6902, 0.0534], ["Ga", "4e", 0.4305, 0.0747, 0.7282], ["Si", "4e", 0.0595, 0.0817, 0.7435], ["Si", "4e", 0.4463, 0.7008, 0.062], ["O", "4e", 0.0115, 0.0689, 0.3098], ["O", "4e", 0.0593, 0.6285, 0.6232], ["O", "4e", 0.0635, 0.1932, 0.6074], ["O", "4e", 0.2365, 0.0741, 0.8197], ["O", "4e", 0.2747, 0.6441, 0.0067], ["O", "4e", 0.4261, 0.1965, 0.5727], ["O", "4e", 0.4382, 0.6363, 0.6193], ["O", "4e", 0.4842, 0.0985, 0.3058]], "relaxed_in": "r²SCAN", "starting_structure": "a calculated one from the Materials Project"}, "values": {"host_band_gap_eV": 5.97, "stable_charges": [1, 0], "further_charges_may_be_stable": true, "transition_levels": [{"charges": "+1/0", "above_valence_band_eV": null, "below_conduction_band_eV": null}], "formation_energy_with_fermi_level_at_valence_band_top_eV": {"+1": -3.64, "0": null, "-1": 7.27}, "formation_energy_with_fermi_level_in_mid_gap_eV": -0.65, "growth_for_these_energies": {"favours_the_defect": "most", "chemical_potentials_from_elements_at_0_K_eV": {"La": -5.09, "Sr": -4.27}, "in_equilibrium_with": ["solid Ga₂O₃ from the Materials Project", "solid SiO₂ from the Materials Project", "solid GaO from our own calculations", "solid La₂Si₂O₇ from the Materials Project"]}, "unpaired_electrons": {"+1": 0, "0": 1}}, "ground_state": {"method": "r²SCAN", "program": "our DFT code", "energy_above_hull_meV_per_atom": 0, "magnetic_order": "none"}, "notes_on_the_results": {"notes": ["Aligned by the mean electrostatic potential, HSE06's valence-band top lies 0.85 eV below r²SCAN's, and its conduction-band bottom 0.36 eV above r²SCAN's, whose gap is 4.76 eV with the supercell's settings. Unless it is said below, a deep level stays put while those edges move, so its depth changes by that edge's shift.", "It isn't known whether the defect can turn negative.", "At a charge of +1, it has 7 O at 2.51 to 2.62 Å, where Sr had 7 O at 2.57 to 2.70 Å. At a charge of 0 the defect has the localised electron. 100% of its orbital is on one La. The La's 9 bonds to O, of 2.51 to 3.33 Å, lengthen by between 0.07 and 0.15 Å.", "At a charge of −1 it or the atoms near it can rearrange, but the best such structure that was found misses being stable by 0.44 eV where it comes nearest: it has 7 O at 2.17 to 2.69 Å, where Sr had 7 O at 2.57 to 2.70 Å, and one O atom has moved 1.4 Å off its site.", "The following capture's numbers are only for information, and aren't settled, since the energy of one of its two charges isn't. At a charge of 0 the defect can capture a hole from the valence-band top, which frees 4.50 eV. The atoms then move, by 2.6 amu^½ Å in mass-weighted distance, and give 1.03 eV to phonons, so the emission peaks at 3.46 eV. Of that relaxation, 0.38 eV is the correction for the cell's size, mostly for the ions' polarisation beyond it. The motion and its forces are only those within the cell. By the forces that set off that motion, the phonons' mean energy is 69 meV, and so the Huang–Rhys factor is 15. That makes the band 0.63 eV wide at half its height in the cold, and 0.67 eV at 300 K. The two states' parabolas cross 2.9 eV up, which is the classical barrier to capture without light. Any error in HSE06's gap passes into these energies.", "Where La has a partly filled d or f shell, its levels are less sure, since r²SCAN misplaces such a shell. At a charge of −1 the extra electrons spread widely from each of the search's usual starting structures that settled in PBEsol, whose conduction band lies too low. So four distorted starting structures were relaxed again at a k-point where that band lies 0.51 eV higher. The lowest structure that kept those electrons localised was relaxed in r²SCAN at the usual k-point, and kept them there too.", "At a charge of 0 the electron settles on La, whose empty 4f levels r²SCAN puts too low, so that charge's energy and levels aren't settled.", "These numbers aren't settled, and are only for information. With the Fermi level at the valence-band top, the formation energy came out at 0.86 eV at a charge of 0. A localised carrier's energy is from an orbital of the distorted cell without it, and moves with its band edge from r²SCAN to HSE06. Counted from the valence-band top, the runs put the level (+1/0) at 4.50 eV.", "O₂ is taken as no richer than at 1000 K and 1 bar, and all else is at 0 K. With the Fermi level less than 3.64 eV above the valence-band top its energy is below zero, so it would form until it had pushed the Fermi level back.", "Only the nearest neighbours are listed, so longer bonds may be left out. HSE06 often makes so wide a gap too narrow, by a few tenths of an eV or, in the widest, by over 2 eV, so levels may lie further from one edge or both than is given, and one just inside the true gap may be missed. The edges' error also passes into the formation energies of charged states, and of those with a shallow or localised carrier.", "The remaining notes are on the crystal's structure and ground state.", "Learned potentials relaxed some other structures of this formula and put them higher, and DFT didn't calculate them, so one may still be lower."], "on_the_method": {"known_error": "Twenty donors' levels were 0.15 eV from measured ones on average, but the seven deeper than 0.1 eV were 0.4 off and the worst 1.4; formation energies were 0.5 eV off for Schottky and Frenkel pairs, nearly all in halides, and a like calculation of neutral oxygen vacancies was 0.8 eV off."}}, "run_times": {"this_property": ["Our DFT code, r²SCAN single point (52 atoms, 16 k-points): 17 s on 16 vCPUs (Intel Xeon).", "Our DFT code, HSE06 single point (52 atoms, 8 k-points): 2.5 min on 32 vCPUs (Intel Xeon).", "Our DFT code, r²SCAN single point with band energies (52 atoms, 36 k-points, bands at 4 k-points): 33 s on 16 vCPUs (Intel Xeon).", "Our DFT code, r²SCAN DFPT Γ-point phonons, permittivity and Born charges with their ground state (52 atoms, 16 k-points, further k-points of its own for the field's response): 5.0 min on 16 vCPUs (Intel Xeon).", "pydefect, finite-size charge corrections, 17 runs: 2 to 4 s each on 4 vCPUs, summing to 39 s.", "Its runs, timed or not, include those on the perfect crystal, and any on an element, but not those behind its hull of competing phases."]}}